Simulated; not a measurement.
{"formula": "Y10In3Bi3", "space_group": "P-62m", "property": "relaxed structure and formation energy", "method": {"name": "r²SCAN", "program": "our DFT code", "known_error": "On alloys and other crystals with few anions or none in our tests, it missed measured formation enthalpies by 0.05 eV per atom and volumes by 1.5% on average. Its competing phases and elements may have used any of our builds. Put on one zero, their energies agreed within 0.13 meV per atom in nine of ten, but about one magnetic run in fifty ended in another state."}, "notes": ["A learned potential took the relaxation's first steps, and DFT finished it. No distortion of lower symmetry was looked for, except any that an order of spins or orbitals brings, so the crystal may be unstable against one.", "The values with spin–orbit coupling rest on a further run, with no atom moved and the spins started along c. All the others leave it out. In our tests on six compounds, our DFT code and VASP differed by 0.01 eV per atom on average in the coupling's effect on the formation energy.", "The hull is built from a list of measured and predicted phases of these elements, in the same method. Most of those were relaxed by a learned potential and then loosely by DFT, which in a few left the potential's cell as it was.", "In our tests the cohesive energies of 22 transition metals missed by 0.4 eV per atom on average, and a compound carries its elements' errors in proportion.", "Without spin–orbit coupling, which lowers free atoms of Tl, Pb, Bi and Po, the cohesive energy is too high.", "The states at the Fermi level are averaged over about 0.1 eV.", "A label such as Y1 counts that element's sites, in the structure's order.", "Our list of phases has no other structure of this formula, so none was compared."], "caution": "Some of these results are doubtful; see the notes after them.", "values": {"formation_energy_eV_per_atom": -0.738, "energy_above_hull_meV_per_atom": 0, "cohesive_energy_eV_per_atom": 4.19, "band_gap_eV": 0.0, "states_at_fermi_level_per_eV_per_atom": 0.42, "unenhanced_sommerfeld_coefficient_mJ_per_K2_per_mol_of_atoms": 0.98, "density_g_per_cm3": 6.59, "volume_Å3_per_atom": 29.3, "magnetic_order": "ferromagnetic", "kind_of_order_is_decided_in_this_method": false, "net_moment_μB_per_formula_unit": 1.23, "formation_energy_with_spin_orbit_eV_per_atom": -0.724, "band_gap_with_spin_orbit_eV": 0.0, "states_at_fermi_level_with_spin_orbit_per_eV_per_atom": 0.41, "dimensions_of_bonding": 3, "is_polar": false, "nearest_neighbours_Å": {"Y–In": 3.1, "Y–Bi": 3.11}, "neighbours": {"Y1": "3 In (2 at 3.10 and 1 at 3.32 Å), 2 Bi at 3.61 Å and 10 Y (2 at 3.73, 4 at 3.87 and 4 at 3.95 Å)", "Y2": "3 Bi (2 at 3.11 and 1 at 3.31 Å), 2 In at 3.60 Å and 10 Y (2 at 3.72, 4 at 3.91 and 4 at 3.95 Å)", "Y3": "3 In at 3.21 Å, 8 Y (2 at 3.22 to 3.42 and 6 at 3.87 to 3.91 Å) and 3 Bi at 3.26 Å", "In": "9 Y at 3.10 to 3.60 Å", "Bi": "9 Y at 3.11 to 3.61 Å"}, "shortest_distances_of_other_pairs_Å": {"In–Bi": 3.83}, "lowest_mixture_of_other_formulas": [{"formula": "Y5In2Bi2", "space_group": "Cmce", "share_of_atoms": 0.844, "formation_energy_eV_per_atom": -0.848, "structure_is_from": "Alexandria"}, {"formula": "Y", "share_of_atoms": 0.156}], "energy_above_that_mixture_meV_per_atom": -23}, "structure": {"cell": {"a": 9.032, "c": 6.636}, "sites": [["Y", "3f", 0.2385, 0, 0], ["Y", "3g", 0.762, 0, 0.5], ["Y", "4h", "1/3", "2/3", 0.2425], ["In", "3f", 0.6064, 0, 0], ["Bi", "3g", 0.3951, 0, 0.5]], "relaxed_in": "r²SCAN", "before_relaxation": {"source": "a calculated one from the Alexandria database", "space_group": "P-62m", "cell": {"a": 9.068, "c": 6.619}, "sites": [["Y", "3f", 0.2367, 0, 0], ["Y", "3g", 0.7636, 0, 0.5], ["Y", "4h", "1/3", "2/3", 0.2433], ["In", "3f", 0.6053, 0, 0], ["Bi", "3g", 0.396, 0, 0.5]]}}, "notes_on_the_results": {"notes": ["The formation energy is relative to hcp Y (ferromagnetic in r²SCAN, unlike the real metal; the moments lower that metal by about 40 meV per Y atom), tetragonal In and rhombohedral Bi.", "The relaxed crystal is itself among the listed phases, one from Alexandria.", "The magnetic order is undecided, since the lowest states are too close to rank with confidence. DFT often gives a metal weak moments that the real one lacks, so this one's may not be real."]}, "run_times": {"relaxation_and_ground_state": ["The learned potential PET-MAD, first guess at the structure, which DFT may not use (16 atoms): 16 s on 4 vCPUs (Intel Xeon).", "Our DFT code, r²SCAN single point, 2 runs (16 atoms): 33 s (150 k-points, light settings) and 1.9 min (36 k-points, spin-polarised) on 4 vCPUs (AMD EPYC).", "Our DFT code, r²SCAN single point, 11 runs: from 15 s (16 atoms, 150 k-points, spin-polarised, light settings) to 62 s (16 atoms, 288 k-points, spin-polarised) on 16 vCPUs (AMD EPYC), summing to 7.2 min.", "Our DFT code, r²SCAN relaxation, 2 runs (16 atoms, 96 k-points): 18 s (5 steps) and 39 s (spin-polarised, 4 steps) on 16 vCPUs (AMD EPYC).", "Our DFT code, r²SCAN single point with band energies (16 atoms, 288 k-points, bands at 68 k-points, spin-polarised): 88 s on 16 vCPUs (AMD EPYC).", "Our DFT code, r²SCAN single point with density of states (16 atoms, 80 k-points, 640-point k-mesh for the density of states, spin-polarised): 40 s on 16 vCPUs (AMD EPYC).", "Our DFT code, r²SCAN+SOC single point with density of states (16 atoms, 80 k-points, 640-point k-mesh for the density of states): 2.0 min on 16 vCPUs (AMD EPYC).", "Together these used 3.4 vCPU-hours."]}}